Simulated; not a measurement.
{"formula": "Zn5Ga2", "space_group": "Ibam", "property": "optical response and colour of a metal", "method": {"name": "r²SCAN", "program": "dft", "known_error": "In our tests on 21 metals, its reflectance near 633 nm missed the measured one by 4 percentage points in the median, but by 19 to 28 in copper, TiN and AuAl₂, and in an earlier test by 38 in VN."}, "notes": ["The spectrum is that of independent particles, without local fields or spin–orbit coupling. The free electrons' damping isn't calculated, but taken as 0.1 eV. The transitions between bands are smeared by 0.1 eV, and their lifetimes, which would smooth peaks and dips, are left out.", "A reflectance is a flat surface's at normal incidence, and the colour is that of its mirror reflection in daylight. They and ε are means over polarisations. The film is free-standing and has that mean ε, and the sunlight is AM1.5G. The sphere is far smaller than the wavelength, and a value for a range is a mean over photon energy.", "The lowest plasmon is taken as the first energy at which ε₁ rises through zero with an ε₂ under 2, or under 5 if that zero is sharp. The strongest peak of energy loss can lie far higher. Over 8 eV ε₁ often grazes zero, so the plasmon can be many eV wide, and another zero could have counted. Its energy hasn't been tested against measurement."], "caution": "The crystal's structure or ground state is in some doubt; see the notes after the results.", "structure": {"cell": {"a": 6.443, "b": 13.706, "c": 5.048}, "sites": [["Zn", "4a", 0, 0, 0.25], ["Zn", "8g", 0, 0.2527, 0.25], ["Zn", "8j", 0.2617, 0.3708, 0], ["Ga", "8j", 0.1512, 0.5724, 0]], "relaxed_in": "r²SCAN", "starting_structure": "a guess, made by putting other elements into another crystal's structure, and relaxing or resizing it with learned potentials"}, "values": {"unscreened_plasma_energy_of_free_electrons_eV": 7.69, "least_unscreened_plasma_energy_over_polarisations_eV": 7.13, "polarisation_of_plasmon_and_onset": "along a", "lowest_plasmon_eV": 12.72, "interband_onset_eV": null, "reflectance_percent": {"450 nm": 84, "550 nm": 84, "633 nm": 85, "650 nm": 85}, "permittivity_at_633_nm": {"ε1": -41, "ε2": 28}, "interband_ε2": {"0.5 eV": 159, "0.75 eV": 126, "1 eV": 89, "1.25 eV": 69, "1.5 eV": 50, "2 eV": 26, "3 eV": 10, "5 eV": 1.8}, "plasmonic_quality_−ε1/ε2_at_633_nm": 1.5, "colour_CIELAB": {"L*": 93, "a*": 0, "b*": 0, "C*": 0}, "sunlight_absorbed_by_an_opaque_piece_percent": 15, "daylight_through_a_10_nm_film_percent": 10, "width_of_hyperbolic_range_eV": 0.0, "absorption_of_a_small_sphere_in_water_um2_per_um3": {"400 to 700 nm": 4.9, "700 to 1350 nm": 1.3}, "mean_interband_ε2_from_800_to_2500_nm": 95}, "ground_state": {"method": "r²SCAN", "program": "dft", "energy_above_hull_meV_per_atom": 80, "magnetic_order": "none"}, "notes_on_the_results": {"notes": ["The free electrons' plasma energy is 7.69 eV (8.4 along a, 7.5 along b and 7.1 along c). The plasmon is given for light polarised along a, where the crystal conducts best. With the transitions between bands, the lowest plasmon lies at 12.72 eV, where that polarisation's ε₁ rises through zero and ε₂, with the free electrons' part, is 0.51.", "For light polarised along a, the ε₂ of the transitions between bands is already over 1 at 0.3 eV, the lowest energy that is looked at, so no onset is given. A clear window, in which it stays under 1 just above the plasmon, is looked for only where the plasmon lies under 5 eV.", "At 633 nm, depending on the polarisation, it reflects 87% along a, 85% along b and 83% along c, a contrast of 4 points.", "The absorption of a small sphere of it in water has no strong, clear peak between 0.5 and 5 eV, but rises to 54 μm² per μm³ by 5 eV. The sphere's plasmon needs ε₁ near −3.5 and a small ε₂.", "The remaining notes are on the crystal's structure and ground state.", "Another structure of this formula, one from Alexandria in space group I4/mmm, lies 17 meV per atom below the crystal."]}, "run_times": {"this_property": ["r²SCAN single point with independent-particle optics (14 atoms, 320 k-points, 160-point k-mesh for the optics, 155 bands, k·p interpolation between the k-points): 3.1 min on 4 vCPUs (Intel Xeon)."]}}